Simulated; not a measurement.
{"formula": "CsCN7", "space_group": "P2_12_12_1", "property": "relaxed structure and formation energy", "method": {"name": "r²SCAN", "program": "dft", "known_error": "On compounds other than oxides and halides in our tests, it missed measured formation enthalpies by 0.06 eV per atom and volumes by 1.6% on average. Its competing phases and elements may have used one too. Put on one zero, their energies agreed within 0.13 meV per atom in nine of ten, but about one magnetic run in fifty ended in another state."}, "notes": ["The hull is built from a list of measured and predicted phases of these elements, in the same method. Most of those were relaxed by a learned potential and then loosely by DFT, which in a few left the potential's cell as it was.", "A label such as N1 counts that element's sites, in the structure's order.", "The formation energy is relative to bcc Cs, graphite and N₂ molecules.", "Our list of phases has no other structure of this formula, so none was compared.", "The gap in r²SCAN is typically 20 to 30% too narrow, by our tests."], "structure": {"cell": {"a": 4.32, "b": 7.229, "c": 18.715}, "sites": [["Cs", "4a", 0.0808, 0.1415, 0.1723], ["C", "4a", 0.1746, 0.8425, 0.887], ["N", "4a", 0.0409, 0.0413, 0.4761], ["N", "4a", 0.0439, 0.4273, 0.9874], ["N", "4a", 0.0462, 0.0018, 0.8663], ["N", "4a", 0.0767, 0.6974, 0.8495], ["N", "4a", 0.1087, 0.1801, 0.4416], ["N", "4a", 0.1259, 0.2712, 0.6968], ["N", "4a", 0.1442, 0.4505, 0.6868]], "relaxed_in": "r²SCAN", "before_relaxation": {"source": "a measured one from the Crystallography Open Database", "space_group": "P2_12_12_1", "cell": {"a": 4.308, "b": 7.135, "c": 18.687}, "sites": [["Cs", "4a", 0.0767, 0.1386, 0.1724], ["C", "4a", 0.1797, 0.8423, 0.887], ["N", "4a", 0.0387, 0.0411, 0.4764], ["N", "4a", 0.043, 0.4243, 0.9867], ["N", "4a", 0.0587, 0.0062, 0.8667], ["N", "4a", 0.0779, 0.6979, 0.8501], ["N", "4a", 0.1006, 0.1857, 0.442], ["N", "4a", 0.1265, 0.274, 0.6968], ["N", "4a", 0.1366, 0.4565, 0.6868]]}}, "values": {"formation_energy_eV_per_atom": 0.193, "energy_above_hull_meV_per_atom": 363, "cohesive_energy_eV_per_atom": 4.45, "band_gap_eV": 3.65, "gap_is_direct": false, "least_direct_gap_eV": 3.82, "density_g_per_cm3": 2.76, "volume_Å3_per_atom": 16.24, "magnetic_order": "none", "dimensions_of_bonding": 3, "is_polar": false, "nearest_neighbours_Å": {"N–N": 1.13, "C–N": 1.33, "Cs–N": 3.19}, "neighbours": {"Cs": "13 N at 3.19 to 3.81 Å [4 more N at 4.03 to 4.11 Å]", "C": "3 N (1 at 1.33, 1 at 1.34 and 1 at 1.39 Å)", "N1": "2 N at 1.13 and 1.23 Å (172° apart)", "N2": "1 N at 1.13 Å and 2 Cs at 3.63 and 3.81 Å", "N3 and N4": "1 C at 1.33 to 1.34 Å, 1 N at 1.34 Å (C–N–N 103 to 104°) and 2 Cs at 3.28 to 3.54 Å", "N5": "1 N at 1.23 Å and 1 C at 1.39 Å (N–N–C 117°)", "N6 and N7": "2 N at 1.31 to 1.34 Å (110° apart) and 3 Cs at 3.19 to 3.65 Å"}, "shortest_distances_of_other_pairs_Å": {"Cs–C": 4.07}, "lowest_mixture_of_other_formulas": [{"formula": "N2", "space_group": "Pa-3", "share_of_atoms": 0.593, "formation_energy_eV_per_atom": -0.016, "structure_is_from": "the Materials Project"}, {"formula": "CsC2N3", "space_group": "P1", "share_of_atoms": 0.222, "formation_energy_eV_per_atom": -0.25, "structure_is_from": "our own calculations"}, {"formula": "Cs2CN2", "space_group": "C2/m", "share_of_atoms": 0.185, "formation_energy_eV_per_atom": -0.566, "structure_is_from": "the Materials Project"}], "energy_above_that_mixture_meV_per_atom": 363}, "measured": ["Measured at 200 K: a = 4.308 Å, b = 7.135 Å and c = 18.687 Å (Journal of the American Chemical Society, 2009; COD 4103811). The relaxed volume is 1.8% larger. In the measured cell, the relaxed fractional coordinates put every atom within 0.07 Å of its measured place.", "Measured: volume 15.95 Å³/atom (200 K, diffraction)."], "notes_on_the_results": {"notes": ["DFT reaches this structure both by itself and after a learned potential has taken the relaxation's first steps. No distortion of lower symmetry was looked for, except any that an order of spins or orbitals brings, so the crystal may be unstable against one.", "The relaxed crystal is itself among the listed phases, and the Materials Project or the COD lists a sample in its space group.", "No moments survive from a start with parallel spins.", "The band gap is indirect, from the zone-boundary point k = (0.5, 0, 0) to the zone-boundary point k = (0, 0.5, 0). The least direct gap lies at a point near k = (0.43, 0, 0). Here k is in the reciprocal axes of the conventional cell."]}, "run_times": {"relaxation_and_ground_state": ["The learned potential PET-MAD, first guess at the structure, which DFT may not use (36 atoms): 28 s on 4 vCPUs (AMD EPYC).", "r²SCAN single point, 2 runs (36 atoms, 16 k-points, spin-polarised): 37 to 38 s each on 4 vCPUs (AMD EPYC).", "r²SCAN relaxation, 4 runs (36 atoms): from 15 s (12 k-points, 10 steps) to 42 s (16 k-points, 15 steps) on 16 vCPUs (AMD EPYC), summing to 1.7 min.", "r²SCAN single point with band energies, 3 runs (36 atoms, 16 k-points): from 14 s (bands at 8 k-points) to 24 s (bands at 43 k-points) on 16 vCPUs (AMD EPYC), summing to 60 s.", "Together these used 51 vCPU-minutes."]}}